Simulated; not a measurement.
{"series": "A free film of a compound in the phase polar orthorhombic (Pca2₁) with (100) faces, 6 layers of cations thick, in a 1×2 cell, at its crystal's own lattice, bare, doped with 1 × (1 La for the host's cation and 1 F for O) in the cell", "what_changes": "the compound", "about": "These values are gathered from the members' own records, and the series may have further members that aren't given here. A pair of members is compared in the methods that have both. The methods disagree on it if two put it in opposite orders, each by more than any stated margin, and it's otherwise too close to tell if one is within that margin. Signs are counted likewise. A percentage is null where the mean size is within the margin. Agreement between methods doesn't show that they're right.", "quantities": [{"quantity": "the segregation energy from the middle to the top layer, in eV for each atom of the first-named dopant", "methods_and_checks": ["Single points, in VASP unless another code is named, on r²SCAN+rVV10 structures that the learned potential PET-MAD searched, at 0 K with static nuclei. One-shot HSE06 is HSE06's energy and levels on r²SCAN+rVV10's orbitals, without self-consistency. Each member is in the lowest form that was found to keep its phase and its dopants' depth, and their sites in those needn't be alike. r²SCAN+rVV10's segregation energies, against 4 estimated from annealed surfaces (Y in ZrO2 and Al2O3, Ca in MgO and Mg in Al2O3): 143% off on average (our mark is 50%), and 3 are too large in size; 4 of 4 have the right sign. This missed our marks. Their trends across dopants, and the solution energies, are unchecked. A search with twice the effort, from another seed, found a lower form, by over 0.05 eV a cell, in 3 of 35 of the dopants' depths that keep their phase. The largest gain was 1.05 eV a cell, or 70% of their mean solution energy."], "members": [{"member": "HfO2", "note": "Its record lists doubts.", "r²SCAN+rVV10": -2.627, "r²SCAN": -2.526, "PBEsol": -2.348, "LDA": -2.414, "one-shot HSE06": -2.436}, {"member": "ZrO2", "note": "Its record lists doubts.", "r²SCAN+rVV10": -2.095, "r²SCAN": -2.054, "PBEsol": -1.898, "LDA": -1.92, "one-shot HSE06": -2.067}, {"member": "Hf0.5Zr0.5O2", "note": "Its record lists doubts.", "r²SCAN+rVV10": -2.311, "r²SCAN": -2.25, "PBEsol": -2.077, "LDA": -2.081, "one-shot HSE06": -2.215}], "agreement": {"margin": 0.03, "all methods": {"on_each_member's_sign": {"agree": 3, "disagree": 0}, "on_each_pair's_order": {"agree": 3, "disagree": 0}}, "r²SCAN against r²SCAN+rVV10": {"on_each_member's_sign": {"agree": 3, "disagree": 0}, "on_each_pair's_order": {"agree": 3, "disagree": 0}, "mean_difference": 0.0677, "mean_absolute_difference_as_percent_of_the_mean_size": 2.9, "mean_absolute_difference_in_changes_between_members_as_percent_of_their_mean_size": 11.3}, "PBEsol against r²SCAN+rVV10": {"on_each_member's_sign": {"agree": 3, "disagree": 0}, "on_each_pair's_order": {"agree": 3, "disagree": 0}, "mean_difference": 0.237, "mean_absolute_difference_as_percent_of_the_mean_size": 10.1, "mean_absolute_difference_in_changes_between_members_as_percent_of_their_mean_size": 15.4}, "LDA against r²SCAN+rVV10": {"on_each_member's_sign": {"agree": 3, "disagree": 0}, "on_each_pair's_order": {"agree": 3, "disagree": 0}, "mean_difference": 0.206, "mean_absolute_difference_as_percent_of_the_mean_size": 8.8, "mean_absolute_difference_in_changes_between_members_as_percent_of_their_mean_size": 10.3}, "one-shot HSE06 against r²SCAN+rVV10": {"on_each_member's_sign": {"agree": 3, "disagree": 0}, "on_each_pair's_order": {"agree": 3, "disagree": 0}, "mean_difference": 0.105, "mean_absolute_difference_as_percent_of_the_mean_size": 4.5, "mean_absolute_difference_in_changes_between_members_as_percent_of_their_mean_size": 30.6}}}, {"quantity": "the segregation energy from the middle to the second layer, in eV for each atom of the first-named dopant", "methods_and_checks": ["Single points, in VASP unless another code is named, on r²SCAN+rVV10 structures that the learned potential PET-MAD searched, at 0 K with static nuclei. One-shot HSE06 is HSE06's energy and levels on r²SCAN+rVV10's orbitals, without self-consistency. Each member is in the lowest form that was found to keep its phase and its dopants' depth, and their sites in those needn't be alike. r²SCAN+rVV10's segregation energies, against 4 estimated from annealed surfaces (Y in ZrO2 and Al2O3, Ca in MgO and Mg in Al2O3): 143% off on average (our mark is 50%), and 3 are too large in size; 4 of 4 have the right sign. This missed our marks. Their trends across dopants, and the solution energies, are unchecked. A search with twice the effort, from another seed, found a lower form, by over 0.05 eV a cell, in 3 of 35 of the dopants' depths that keep their phase. The largest gain was 1.05 eV a cell, or 70% of their mean solution energy."], "members": [{"member": "HfO2", "note": "Its record lists doubts.", "r²SCAN+rVV10": -0.508, "r²SCAN": -0.444, "PBEsol": -0.613, "LDA": -0.758, "one-shot HSE06": -0.477}, {"member": "ZrO2", "note": "Its record lists doubts.", "r²SCAN+rVV10": -0.43, "r²SCAN": -0.419, "PBEsol": -0.586, "LDA": -0.648, "one-shot HSE06": -0.525}, {"member": "Hf0.5Zr0.5O2", "note": "Its record lists doubts.", "r²SCAN+rVV10": -0.459, "r²SCAN": -0.437, "PBEsol": -0.589, "LDA": -0.644, "one-shot HSE06": -0.509}], "agreement": {"margin": 0.03, "all methods": {"on_each_member's_sign": {"agree": 3, "disagree": 0}, "on_each_pair's_order": {"agree": 0, "disagree": 2, "too_close_to_tell": 1}}, "r²SCAN against r²SCAN+rVV10": {"on_each_member's_sign": {"agree": 3, "disagree": 0}, "on_each_pair's_order": {"agree": 0, "disagree": 0, "too_close_to_tell": 3}, "mean_difference": 0.0323, "mean_absolute_difference_as_percent_of_the_mean_size": 6.9, "mean_absolute_difference_in_changes_between_members_as_percent_of_their_mean_size": 67.9}, "PBEsol against r²SCAN+rVV10": {"on_each_member's_sign": {"agree": 3, "disagree": 0}, "on_each_pair's_order": {"agree": 0, "disagree": 0, "too_close_to_tell": 3}, "mean_difference": -0.13, "mean_absolute_difference_as_percent_of_the_mean_size": 28.0, "mean_absolute_difference_in_changes_between_members_as_percent_of_their_mean_size": 65.4}, "LDA against r²SCAN+rVV10": {"on_each_member's_sign": {"agree": 3, "disagree": 0}, "on_each_pair's_order": {"agree": 2, "disagree": 0, "too_close_to_tell": 1}, "mean_difference": -0.218, "mean_absolute_difference_as_percent_of_the_mean_size": 46.7, "mean_absolute_difference_in_changes_between_members_as_percent_of_their_mean_size": 83.3}, "one-shot HSE06 against r²SCAN+rVV10": {"on_each_member's_sign": {"agree": 3, "disagree": 0}, "on_each_pair's_order": {"agree": 0, "disagree": 2, "too_close_to_tell": 1}, "mean_difference": -0.038, "mean_absolute_difference_as_percent_of_the_mean_size": 12.6, "mean_absolute_difference_in_changes_between_members_as_percent_of_their_mean_size": 161.5}}}, {"quantity": "the segregation energy from the second to the top layer, in eV for each atom of the first-named dopant", "methods_and_checks": ["Single points, in VASP unless another code is named, on r²SCAN+rVV10 structures that the learned potential PET-MAD searched, at 0 K with static nuclei. One-shot HSE06 is HSE06's energy and levels on r²SCAN+rVV10's orbitals, without self-consistency. Each member is in the lowest form that was found to keep its phase and its dopants' depth, and their sites in those needn't be alike. r²SCAN+rVV10's segregation energies, against 4 estimated from annealed surfaces (Y in ZrO2 and Al2O3, Ca in MgO and Mg in Al2O3): 143% off on average (our mark is 50%), and 3 are too large in size; 4 of 4 have the right sign. This missed our marks. Their trends across dopants, and the solution energies, are unchecked. A search with twice the effort, from another seed, found a lower form, by over 0.05 eV a cell, in 3 of 35 of the dopants' depths that keep their phase. The largest gain was 1.05 eV a cell, or 70% of their mean solution energy."], "members": [{"member": "HfO2", "note": "Its record lists doubts.", "r²SCAN+rVV10": -2.12, "r²SCAN": -2.082, "PBEsol": -1.735, "LDA": -1.656, "one-shot HSE06": -1.959}, {"member": "ZrO2", "note": "Its record lists doubts.", "r²SCAN+rVV10": -1.666, "r²SCAN": -1.635, "PBEsol": -1.313, "LDA": -1.272, "one-shot HSE06": -1.542}, {"member": "Hf0.5Zr0.5O2", "note": "Its record lists doubts.", "r²SCAN+rVV10": -1.852, "r²SCAN": -1.813, "PBEsol": -1.488, "LDA": -1.437, "one-shot HSE06": -1.707}], "agreement": {"margin": 0.03, "all methods": {"on_each_member's_sign": {"agree": 3, "disagree": 0}, "on_each_pair's_order": {"agree": 3, "disagree": 0}}, "r²SCAN against r²SCAN+rVV10": {"on_each_member's_sign": {"agree": 3, "disagree": 0}, "on_each_pair's_order": {"agree": 3, "disagree": 0}, "mean_difference": 0.036, "mean_absolute_difference_as_percent_of_the_mean_size": 1.9, "mean_absolute_difference_in_changes_between_members_as_percent_of_their_mean_size": 1.8}, "PBEsol against r²SCAN+rVV10": {"on_each_member's_sign": {"agree": 3, "disagree": 0}, "on_each_pair's_order": {"agree": 3, "disagree": 0}, "mean_difference": 0.367, "mean_absolute_difference_as_percent_of_the_mean_size": 19.5, "mean_absolute_difference_in_changes_between_members_as_percent_of_their_mean_size": 7.0}, "LDA against r²SCAN+rVV10": {"on_each_member's_sign": {"agree": 3, "disagree": 0}, "on_each_pair's_order": {"agree": 3, "disagree": 0}, "mean_difference": 0.424, "mean_absolute_difference_as_percent_of_the_mean_size": 22.6, "mean_absolute_difference_in_changes_between_members_as_percent_of_their_mean_size": 15.4}, "one-shot HSE06 against r²SCAN+rVV10": {"on_each_member's_sign": {"agree": 3, "disagree": 0}, "on_each_pair's_order": {"agree": 3, "disagree": 0}, "mean_difference": 0.143, "mean_absolute_difference_as_percent_of_the_mean_size": 7.6, "mean_absolute_difference_in_changes_between_members_as_percent_of_their_mean_size": 8.1}}}, {"quantity": "the solution energy in the middle, against the dopants' and the host's own compounds and free HF and H2O at 0 K, in eV for each atom of the first-named dopant", "methods_and_checks": ["Single points, in VASP unless another code is named, on r²SCAN+rVV10 structures that the learned potential PET-MAD searched, at 0 K with static nuclei. One-shot HSE06 is HSE06's energy and levels on r²SCAN+rVV10's orbitals, without self-consistency. Each member is in the lowest form that was found to keep its phase and its dopants' depth, and their sites in those needn't be alike. r²SCAN+rVV10's segregation energies, against 4 estimated from annealed surfaces (Y in ZrO2 and Al2O3, Ca in MgO and Mg in Al2O3): 143% off on average (our mark is 50%), and 3 are too large in size; 4 of 4 have the right sign. This missed our marks. Their trends across dopants, and the solution energies, are unchecked. A search with twice the effort, from another seed, found a lower form, by over 0.05 eV a cell, in 3 of 35 of the dopants' depths that keep their phase. The largest gain was 1.05 eV a cell, or 70% of their mean solution energy."], "members": [{"member": "HfO2", "note": "Its record lists doubts.", "r²SCAN+rVV10": -0.102, "r²SCAN": -0.115, "PBEsol": -0.084, "LDA": -0.308, "one-shot HSE06": -0.112}, {"member": "ZrO2", "note": "Its record lists doubts.", "r²SCAN+rVV10": -0.335, "r²SCAN": -0.304, "PBEsol": -0.337, "LDA": -0.603, "one-shot HSE06": -0.287}, {"member": "Hf0.5Zr0.5O2", "note": "Its record lists doubts.", "r²SCAN+rVV10": -0.25, "r²SCAN": -0.225, "PBEsol": -0.246, "LDA": -0.517, "one-shot HSE06": -0.211}], "agreement": {"margin": 0.03, "all methods": {"on_each_member's_sign": {"agree": 3, "disagree": 0}, "on_each_pair's_order": {"agree": 3, "disagree": 0}}, "r²SCAN against r²SCAN+rVV10": {"on_each_member's_sign": {"agree": 3, "disagree": 0}, "on_each_pair's_order": {"agree": 3, "disagree": 0}, "mean_difference": 0.0143, "mean_absolute_difference_as_percent_of_the_mean_size": 10.0, "mean_absolute_difference_in_changes_between_members_as_percent_of_their_mean_size": 18.9}, "PBEsol against r²SCAN+rVV10": {"on_each_member's_sign": {"agree": 3, "disagree": 0}, "on_each_pair's_order": {"agree": 3, "disagree": 0}, "mean_difference": 0.00667, "mean_absolute_difference_as_percent_of_the_mean_size": 3.5, "mean_absolute_difference_in_changes_between_members_as_percent_of_their_mean_size": 8.6}, "LDA against r²SCAN+rVV10": {"on_each_member's_sign": {"agree": 3, "disagree": 0}, "on_each_pair's_order": {"agree": 3, "disagree": 0}, "mean_difference": -0.247, "mean_absolute_difference_as_percent_of_the_mean_size": 107.9, "mean_absolute_difference_in_changes_between_members_as_percent_of_their_mean_size": 26.6}, "one-shot HSE06 against r²SCAN+rVV10": {"on_each_member's_sign": {"agree": 3, "disagree": 0}, "on_each_pair's_order": {"agree": 3, "disagree": 0}, "mean_difference": 0.0257, "mean_absolute_difference_as_percent_of_the_mean_size": 14.1, "mean_absolute_difference_in_changes_between_members_as_percent_of_their_mean_size": 24.9}}}, {"quantity": "the solution energy in the top layer, against the dopants' and the host's own compounds and free HF and H2O at 0 K, in eV for each atom of the first-named dopant", "methods_and_checks": ["Single points, in VASP unless another code is named, on r²SCAN+rVV10 structures that the learned potential PET-MAD searched, at 0 K with static nuclei. One-shot HSE06 is HSE06's energy and levels on r²SCAN+rVV10's orbitals, without self-consistency. Each member is in the lowest form that was found to keep its phase and its dopants' depth, and their sites in those needn't be alike. r²SCAN+rVV10's segregation energies, against 4 estimated from annealed surfaces (Y in ZrO2 and Al2O3, Ca in MgO and Mg in Al2O3): 143% off on average (our mark is 50%), and 3 are too large in size; 4 of 4 have the right sign. This missed our marks. Their trends across dopants, and the solution energies, are unchecked. A search with twice the effort, from another seed, found a lower form, by over 0.05 eV a cell, in 3 of 35 of the dopants' depths that keep their phase. The largest gain was 1.05 eV a cell, or 70% of their mean solution energy."], "members": [{"member": "HfO2", "note": "Its record lists doubts.", "r²SCAN+rVV10": -2.73, "r²SCAN": -2.641, "PBEsol": -2.433, "LDA": -2.722, "one-shot HSE06": -2.548}, {"member": "ZrO2", "note": "Its record lists doubts.", "r²SCAN+rVV10": -2.431, "r²SCAN": -2.358, "PBEsol": -2.235, "LDA": -2.524, "one-shot HSE06": -2.354}, {"member": "Hf0.5Zr0.5O2", "note": "Its record lists doubts.", "r²SCAN+rVV10": -2.561, "r²SCAN": -2.475, "PBEsol": -2.323, "LDA": -2.599, "one-shot HSE06": -2.426}], "agreement": {"margin": 0.03, "all methods": {"on_each_member's_sign": {"agree": 3, "disagree": 0}, "on_each_pair's_order": {"agree": 3, "disagree": 0}}, "r²SCAN against r²SCAN+rVV10": {"on_each_member's_sign": {"agree": 3, "disagree": 0}, "on_each_pair's_order": {"agree": 3, "disagree": 0}, "mean_difference": 0.0827, "mean_absolute_difference_as_percent_of_the_mean_size": 3.2, "mean_absolute_difference_in_changes_between_members_as_percent_of_their_mean_size": 5.4}, "PBEsol against r²SCAN+rVV10": {"on_each_member's_sign": {"agree": 3, "disagree": 0}, "on_each_pair's_order": {"agree": 3, "disagree": 0}, "mean_difference": 0.244, "mean_absolute_difference_as_percent_of_the_mean_size": 9.5, "mean_absolute_difference_in_changes_between_members_as_percent_of_their_mean_size": 33.8}, "LDA against r²SCAN+rVV10": {"on_each_member's_sign": {"agree": 3, "disagree": 0}, "on_each_pair's_order": {"agree": 3, "disagree": 0}, "mean_difference": -0.041, "mean_absolute_difference_as_percent_of_the_mean_size": 1.8, "mean_absolute_difference_in_changes_between_members_as_percent_of_their_mean_size": 33.8}, "one-shot HSE06 against r²SCAN+rVV10": {"on_each_member's_sign": {"agree": 3, "disagree": 0}, "on_each_pair's_order": {"agree": 3, "disagree": 0}, "mean_difference": 0.131, "mean_absolute_difference_as_percent_of_the_mean_size": 5.1, "mean_absolute_difference_in_changes_between_members_as_percent_of_their_mean_size": 35.1}}}, {"quantity": "the change in the top's vacuum level over the bottom's, with the dopants in the top layer, in eV", "methods_and_checks": ["Single points, in VASP unless another code is named, on r²SCAN+rVV10 structures that the learned potential PET-MAD searched, at 0 K with static nuclei. One-shot HSE06 is HSE06's energy and levels on r²SCAN+rVV10's orbitals, without self-consistency. Each member is in the lowest form that was found to keep its phase and its dopants' depth, and their sites in those needn't be alike. It hasn't been checked against measurements. A search with twice the effort, from another seed, found a lower form, by over 0.05 eV a cell, in 3 of 35 of the dopants' depths that keep their phase. The largest gain was 1.05 eV a cell, or 70% of their mean solution energy. A doped film often has several nearly tied forms, and which is lowest can change the vacuum's step by 1 eV, or as much as its whole size."], "members": [{"member": "HfO2", "note": "Its record lists doubts.", "r²SCAN+rVV10": -1.02, "r²SCAN": -1.02, "PBEsol": -0.98, "LDA": -0.98}, {"member": "ZrO2", "note": "Its record lists doubts.", "r²SCAN+rVV10": -0.79, "r²SCAN": -0.78, "PBEsol": -0.75, "LDA": -0.75}, {"member": "Hf0.5Zr0.5O2", "note": "Its record lists doubts.", "r²SCAN+rVV10": -0.88, "r²SCAN": -0.88, "PBEsol": -0.84, "LDA": -0.85}], "agreement": {"margin": 0.05, "all methods": {"on_each_member's_sign": {"agree": 3, "disagree": 0}, "on_each_pair's_order": {"agree": 3, "disagree": 0}}, "r²SCAN against r²SCAN+rVV10": {"on_each_member's_sign": {"agree": 3, "disagree": 0}, "on_each_pair's_order": {"agree": 3, "disagree": 0}, "mean_difference": 0.00333, "mean_absolute_difference_as_percent_of_the_mean_size": 0.4, "mean_absolute_difference_in_changes_between_members_as_percent_of_their_mean_size": 4.3}, "PBEsol against r²SCAN+rVV10": {"on_each_member's_sign": {"agree": 3, "disagree": 0}, "on_each_pair's_order": {"agree": 3, "disagree": 0}, "mean_difference": 0.04, "mean_absolute_difference_as_percent_of_the_mean_size": 4.5, "mean_absolute_difference_in_changes_between_members_as_percent_of_their_mean_size": 0.0}, "LDA against r²SCAN+rVV10": {"on_each_member's_sign": {"agree": 3, "disagree": 0}, "on_each_pair's_order": {"agree": 3, "disagree": 0}, "mean_difference": 0.0367, "mean_absolute_difference_as_percent_of_the_mean_size": 4.1, "mean_absolute_difference_in_changes_between_members_as_percent_of_their_mean_size": 4.3}}}]}